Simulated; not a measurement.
{"formula": "Rb2BaInAs2", "space_group": "Pmc2_1", "property": "Bader charges", "method": {"name": "r²SCAN+rVV10, with Bader's analysis of the density", "program": "our DFT code", "known_error": "In our tests on over 100 crystals, our DFT code's and VASP's mean charges of an element differed by 0.01 e in the median, and by about 0.3 e at most, in perchlorates, where our DFT code's match a calculation with all the electrons."}, "notes": ["Sites are numbered by element in the order of the structure's list, and are given only where an element's atoms differ by 0.05 e or more.", "A Bader charge is not an oxidation state: in a salt it's usually smaller, and in an alloy it also counts how the atoms share the space.", "Our own script averages the atoms' charges, and gives any maximum of the density on a bond between two like atoms of a non-metal or metalloid to those atoms.", "Electrons between the atoms, as in an electride, count as an atom's unless the density has a maximum there."], "structure": {"cell": {"a": 4.624, "b": 9.53, "c": 9.212}, "sites": [["Rb", "2a", 0, 0.1796, 0], ["Rb", "2b", 0.5, 0.0834, 0.3217], ["Ba", "2a", 0, 0.456, 0.3961], ["In", "2b", 0.5, 0.3116, 0.7005], ["As", "2a", 0, 0.1712, 0.6113], ["As", "2b", 0.5, 0.4174, 0.1254]], "relaxed_in": "r²SCAN+rVV10", "starting_structure": "a calculated one from the Alexandria database"}, "values": {"mean_charges_e": {"Rb": 0.7, "Ba": 1.29, "In": 0.18, "As": -1.43}, "charges_of_unlike_sites_e": {"As1": -1.37, "As2": -1.5}, "mean_basin_volumes_Å3": {"Rb": 30.1, "Ba": 29.2, "In": 30.1, "As": 41.8}}, "ground_state": {"method": "r²SCAN+rVV10", "program": "our DFT code", "energy_above_hull_meV_per_atom": 39, "magnetic_order": "none"}, "run_times": {"this_property": ["Our DFT code, r²SCAN+rVV10 single point with Bader charges (12 atoms, 224 k-points): 41 s on 16 vCPUs (Intel Xeon)."]}}